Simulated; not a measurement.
{"formula": "Zr2Cu2In", "space_group": "Cmmm", "property": "magnetic moments under pressure", "method": {"name": "r²SCAN, from cells of slightly less and more volume with the shape and atoms relaxed, at 0 K", "program": "dft", "known_error": "In our tests of r²SCAN on three strongly magnetic metals, the net moment's fall with pressure was within 12% of the measured one in two of them, but three times too small in YFe₂, and in 29 crystals whose d ln m/d ln V was 1 or more, another meta-GGA found no magnetic order in half, and typically differed by a factor of two in the rest."}, "caution": "The crystal's structure or ground state is in some doubt; see the notes after the results.", "structure": {"cell": {"a": 4.126, "b": 13.363, "c": 3.288}, "sites": [["Zr", "4i", 0, 0.1337, 0], ["Cu", "4j", 0, 0.3004, 0.5], ["In", "2c", 0.5, 0, 0.5]], "relaxed_in": "r²SCAN", "starting_structure": "a calculated one, made by putting other elements into a structure from the Materials Project or the Crystallography Open Database and relaxing it with the learned potential PET-OMat"}, "values": {"log_moment_slope_with_log_volume": 1.17, "hydrostatic_bulk_modulus_GPa": 110}, "ground_state": {"method": "r²SCAN", "program": "dft", "energy_above_hull_meV_per_atom": 46, "magnetic_order": "antiferromagnetic"}, "notes_on_the_results": {"notes": ["With 2% less and more volume (steps of 0.02 in ln V), and the shape and atoms relaxed, in the same magnetic order, the pressure changes by +2.28 and −2.10 GPa, which is a bulk modulus of 110 GPa. Each 1% of volume changes a by 0.10%, b by 0.31% and c by 0.59%.", "The integral of the spin density's size, which is 0.20 μB per atom, changes by −2.50% when squeezed and by +2.17% when stretched, so d ln m/d ln V is 1.17.", "The remaining notes are on the crystal's structure and ground state.", "The crystal lies 46 meV per atom above another structure of this formula, one from OQMD in space group P4_2/mnm.", "DFT often gives a metal weak moments that the real one lacks, so this one's may not be real."]}, "run_times": {"this_property": ["r²SCAN relaxation in a fixed cell, 8 runs (10 atoms, 504 k-points, spin-polarised): from 20 s (3 steps) to 39 s (4 steps) on 16 vCPUs, summing to 3.6 min."]}}